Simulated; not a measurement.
{"formula": "BaPtGe2", "space_group": "Cmcm", "property": "relaxed structure and formation energy", "method": {"name": "r²SCAN", "program": "dft", "known_error": "On alloys and other crystals with few anions or none in our tests, it missed measured formation enthalpies by 0.05 eV per atom and volumes by 1.5% on average. Its competing phases and elements may have used any of our builds. Put on one zero, their energies agreed within 0.13 meV per atom in nine of ten, but about one magnetic run in fifty ended in another state."}, "notes": ["A learned potential took the relaxation's first steps, and DFT finished it. No distortion of lower symmetry was looked for, except any that an order of spins or orbitals brings, so the crystal may be unstable against one.", "The values with spin–orbit coupling rest on a further run, with no atom moved. All the others leave it out.", "The hull is built from a list of measured and predicted phases of these elements, in the same method. Most of those were relaxed by a learned potential and then loosely by DFT, which in a few left the potential's cell as it was.", "In our tests the cohesive energies of 22 transition metals missed by 0.4 eV per atom on average, and a compound carries its elements' errors in proportion.", "The states at the Fermi level are averaged over about 0.1 eV.", "The formation energy is relative to bcc Ba, fcc Pt and diamond Ge."], "structure": {"cell": {"a": 4.195, "b": 12.59, "c": 7.106}, "sites": [["Ba", "4c", 0, 0.0598, 0.25], ["Pt", "4c", 0, 0.7853, 0.25], ["Ge", "8f", 0, 0.3307, 0.0547]], "relaxed_in": "r²SCAN", "before_relaxation": {"source": "a calculated one from the Alexandria database", "space_group": "Cmcm", "cell": {"a": 4.224, "b": 12.668, "c": 7.184}, "sites": [["Ba", "4c", 0, 0.0606, 0.25], ["Pt", "4c", 0, 0.7865, 0.25], ["Ge", "8f", 0, 0.3317, 0.0524]]}}, "values": {"formation_energy_eV_per_atom": -0.752, "energy_above_hull_meV_per_atom": 54, "cohesive_energy_eV_per_atom": 4.62, "band_gap_eV": 0.0, "states_at_fermi_level_per_eV_per_atom": 0.34, "unenhanced_sommerfeld_coefficient_mJ_per_K2_per_mol_of_atoms": 0.79, "density_g_per_cm3": 8.45, "volume_Å3_per_atom": 23.46, "magnetic_order": "none", "formation_energy_with_spin_orbit_eV_per_atom": -0.742, "band_gap_with_spin_orbit_eV": 0.0, "states_at_fermi_level_with_spin_orbit_per_eV_per_atom": 0.35, "dimensions_of_bonding": 3, "is_polar": false, "nearest_neighbours_Å": {"Pt–Ge": 2.58, "Ba–Ge": 3.32}, "neighbours": {"Ba": "10 Ge (4 at 3.32, 2 at 3.68 and 4 at 3.83 Å), 3 Pt (1 at 3.46 and 2 at 3.53 Å) and 2 Ba at 3.86 Å", "Pt": "6 Ge (4 at 2.58 and 2 at 2.61 Å) and 3 Ba (1 at 3.46 and 2 at 3.53 Å)", "Ge": "3 Pt (2 at 2.58 and 1 at 2.61 Å), 3 Ge (1 at 2.78 and 2 at 3.02 Å) and 5 Ba (2 at 3.32, 1 at 3.68 and 2 at 3.83 Å)"}, "lowest_mixture_of_other_formulas": [{"formula": "BaPtGe3", "space_group": "I4mm", "share_of_atoms": 0.625, "formation_energy_eV_per_atom": -0.676, "structure_is_from": "the Materials Project"}, {"formula": "BaPtGe", "space_group": "P2_13", "share_of_atoms": 0.375, "formation_energy_eV_per_atom": -1.021, "structure_is_from": "the Materials Project"}], "energy_above_that_mixture_meV_per_atom": 54}, "notes_on_the_results": {"notes": ["Another structure of this formula, one from Alexandria in space group Cmcm too but with its atoms arranged differently, lies 14 meV per atom below the crystal. That structure has a formation energy of −0.766 eV per atom and 23.4 Å³ per atom, and is listed with 8 atoms in its primitive cell. On its own mesh of k-points, that structure's gap is zero in r²SCAN.", "No moments survive from a start with parallel spins."]}, "run_times": {"relaxation_and_ground_state": ["The learned potential PET-MAD, first guess at the structure, which DFT may not use (8 atoms): 24 s on 4 vCPUs (AMD EPYC).", "r²SCAN single point, 4 runs (8 atoms): from 8 s (162 k-points, light settings) to 31 s (480 k-points) on 4 vCPUs (Intel Xeon), summing to 65 s.", "r²SCAN relaxation (8 atoms, 225 k-points, 5 steps): 11 s on 16 vCPUs (Intel Xeon).", "r²SCAN single point with band energies (8 atoms, 240 k-points, bands at 208 k-points): 17 s on 16 vCPUs (Intel Xeon).", "r²SCAN single point with density of states (8 atoms, 96 k-points, 768-point k-mesh for the density of states): 41 s on 4 vCPUs (Intel Xeon).", "r²SCAN+SOC single point with density of states (8 atoms, 96 k-points, 768-point k-mesh for the density of states): 29 s on 16 vCPUs (Intel Xeon).", "Together these used 24 vCPU-minutes."]}}